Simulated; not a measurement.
{"material": "AlN with Be on 16.7% of the cation sites and Ti on 16.7% of the cation sites, stress-free", "wanted": "its permittivity, stiffness and piezoelectric constants", "series": ["AlN with 8 X on cation sites and 8 Ti on cation sites, in a cell of 48 formula units, stress-free: the element X changes", "AlN with n Be on cation sites and n Ti on cation sites, in a cell of 48 formula units, stress-free: the number n changes", "AlN with 8 Be on cation sites and 8 X on cation sites, in a cell of 48 formula units, stress-free: the element X changes"], "method": "Plane-wave PAW DFT in our DFT code, at 0 K, in a neutral periodic cell of 48 formula units, Al32Be8Ti8N48, with a smooth cutoff centred at 570 eV (510 in HSE06). Structures were searched with the learned potential PET-MAD, and relaxed on the forces of r²SCAN+rVV10. The cations are in one fixed quasi-random arrangement. The cell's a and c are relaxed, and it keeps its hexagonal shape. Values in r²SCAN, PBEsol, LDA and HSE06 are each relaxed again in that functional, on its own lattice. Gaps are between the last filled and the first empty level on four k-points that include Γ, after a search for lower electronic states. Optical permittivities and Born charges are by perturbation theory, on k-points that our DFT code refines. The ions' harmonic response, the stiffness and the Berry phases are by finite differences on the k-point (¼, ¼, ¼), and in HSE06 on those four points.", "definitions": "Permittivities are relative and at fixed strain, stiffnesses are at fixed field, and piezoelectric constants are the proper ones. All are those of one domain, with no part from moving walls, hopping defects or a change of phase. Axis 3 is c, from a cation to the anion that it bonds along c, and the tensors are averaged about it. d33f = e33/C33 and e31f = e31 − e33·C13/C33 are a clamped film's, kt² = e33²/(e33² + ε₀·ε33·C33), and the sound speed is the longitudinal one at open circuit. The effective polar frequency is that at which one vibration with all the Born charges' strength would give the ions' part of the permittivity. The shifts are means along axis 3, for a field or a strain along it, and linearity is tested only there. Coordinations are Hoppe's effective ones.", "known_errors": ["Mean errors of r²SCAN+rVV10 against measurements at room temperature, with marks that were set beforehand: undoped wurtzites' stiffness, 5% on 15 values (mark 10%); undoped wurtzites' piezoelectric constants, 17% on 6 values (mark 20%); undoped wurtzites' static permittivity, 8% on 5 values (mark 15%); AlScN's stiffness, 5% on 14 values (mark 10%) and 8% on 6 changes with doping (mark 50%); AlScN's piezoelectric constants e, 10% on 11 values (mark 20%) and 22% on 2 changes with doping (mark 50%); AlScN's piezoelectric constants d, 13% on 7 values (mark 30%); d33 in wurtzite alloys other than AlScN, 57% on 4 values (mark 30%), which misses; their gain in d33, 37% on 6 changes with doping (mark 50%); AlN alloys' coupling, 36% on 7 values (mark 30%) and 65% on 2 changes with doping (mark 50%), which misses; AlN alloys' sound speed, 6% on 5 values (mark 7%) and 20% on 3 changes with doping (mark 50%); AlN alloys' static permittivity, 19% on 8 values (mark 20%); wurtzites' optical permittivity, 12% on 11 values (mark 10%) and 37% on 5 changes with doping (mark 50%), which misses.", "For AlN and its alloys alone, the sizes were off by these amounts: static permittivity −35 to +15% (9 values); constants e −13 to +24% (14 values); constants d −22 to +28% (9 values); coupling −4 to +94% (7 values); stiffness −16 to +14% (19 values); optical permittivity −6 to −3% (3 values).", "Most alloys' measured values are films' or resonators', and laboratories differ by up to about half, so that error may not all be the method's. Strained films, GaN's piezoelectric constants and hosts other than AlN, GaN and ZnO weren't checked against measurements.", "Against denser k-meshes, in three alloys, the semilocal permittivities, stiffnesses and e33 moved by 0.2% at most, and the shears' e by under 2%.", "In 8 polar cells VASP, along our DFT code's patterns of shifts, differed on average by 12.6% in the ions' part of ε33, 1.2% in e33 and 0.3% in C33.", "In 12 nitride alloys, the standard deviation between two or three quasi-random arrangements was 0 to 8% in e33, 1 to 12% in d33f and 0 to 5% in ε33."], "phases": {"wurtzite": {"static_permittivity_33": {"r²SCAN+rVV10": 13.95, "r²SCAN": 13.96, "PBEsol": 14.97, "LDA": 14.78, "HSE06": 13.82}, "static_permittivity_11": {"r²SCAN+rVV10": 10.23, "r²SCAN": 10.32, "PBEsol": 10.78, "LDA": 10.53, "HSE06": 10.18}, "optical_permittivity_33": {"r²SCAN+rVV10": 5.41, "r²SCAN": 5.39, "PBEsol": 5.97, "LDA": 5.91, "HSE06": 5.12}, "optical_permittivity_11": {"r²SCAN+rVV10": 5.08, "r²SCAN": 5.05, "PBEsol": 5.55, "LDA": 5.49, "HSE06": 4.85}, "e33_C_per_m2": {"r²SCAN+rVV10": 2.31, "r²SCAN": 2.21, "PBEsol": 2.51, "LDA": 2.7, "HSE06": 2.33}, "e31_C_per_m2": {"r²SCAN+rVV10": -0.47, "r²SCAN": -0.42, "PBEsol": -0.55, "LDA": -0.6, "HSE06": -0.43}, "e15_C_per_m2": {"r²SCAN+rVV10": -0.1, "r²SCAN": -0.07, "PBEsol": -0.15, "LDA": -0.17, "HSE06": -0.08}, "d33_pm_per_V": {"r²SCAN+rVV10": 12.5, "r²SCAN": 11.6, "PBEsol": 16.1, "LDA": 17.2, "HSE06": 12.7}, "d31_pm_per_V": {"r²SCAN+rVV10": -4.1, "r²SCAN": -3.8, "PBEsol": -5.4, "LDA": -5.8, "HSE06": -4.1}, "d15_pm_per_V": {"r²SCAN+rVV10": -0.9, "r²SCAN": -0.7, "PBEsol": -1.5, "LDA": -1.6, "HSE06": -0.7}, "d33f_pm_per_V": {"r²SCAN+rVV10": 8.63, "r²SCAN": 8.21, "PBEsol": 10.44, "LDA": 10.9, "HSE06": 8.81}, "e31f_C_per_m2": {"r²SCAN+rVV10": -1.55, "r²SCAN": -1.42, "PBEsol": -1.85, "LDA": -2.06, "HSE06": -1.53}, "thickness_coupling_kt2_percent": {"r²SCAN+rVV10": 13.9, "r²SCAN": 12.8, "PBEsol": 16.5, "LDA": 18.3, "HSE06": 14.3}, "C33_GPa": {"r²SCAN+rVV10": 267, "r²SCAN": 269, "PBEsol": 241, "LDA": 247, "HSE06": 264}, "C11_GPa": {"r²SCAN+rVV10": 353, "r²SCAN": 350, "PBEsol": 332, "LDA": 348, "HSE06": 352}, "C12_GPa": {"r²SCAN+rVV10": 142, "r²SCAN": 137, "PBEsol": 140, "LDA": 149, "HSE06": 140}, "C13_GPa": {"r²SCAN+rVV10": 125, "r²SCAN": 122, "PBEsol": 125, "LDA": 133, "HSE06": 125}, "C44_GPa": {"r²SCAN+rVV10": 113, "r²SCAN": 113, "PBEsol": 104, "LDA": 108, "HSE06": 114}, "sound_speed_along_c_km_per_s": {"r²SCAN+rVV10": 9.59, "r²SCAN": 9.58, "PBEsol": 9.26, "LDA": 9.37, "HSE06": 9.56}, "gap_eV": {"r²SCAN+rVV10": 2.15, "r²SCAN": 2.17, "PBEsol": 1.84, "LDA": 1.81, "HSE06": 3.14}, "lattice_constants_A": {"r²SCAN+rVV10": [3.111, 4.874], "r²SCAN": [3.114, 4.884], "PBEsol": [3.117, 4.866], "LDA": [3.093, 4.819], "HSE06": [3.11, 4.867]}, "what_explains_them_in_r²SCAN+rVV10": {"c_over_a": 1.567, "mean_u": 0.3869, "least_and_most_buckling_of_a_column_A": [0.47, 0.71], "volume_per_cation_site_A3": 20.42, "density_g_per_cm3": 3.373, "by_element": {"Al": {"coordination": 4.0, "bond_A": 1.885, "bader_charge_e": 2.5, "born_charge_11_33_e": [2.64, 2.82], "shift_against_N_pm_per_MV_per_cm": 0.27, "shift_against_N_pm_per_percent_of_strain": 1.13}, "Be": {"coordination": 3.7, "bond_A": 1.802, "bader_charge_e": 1.73, "born_charge_11_33_e": [1.86, 1.93], "shift_against_N_pm_per_MV_per_cm": 0.35, "shift_against_N_pm_per_percent_of_strain": 0.22}, "Ti": {"coordination": 3.9, "bond_A": 1.914, "bader_charge_e": 2.04, "born_charge_11_33_e": [3.47, 3.99], "shift_against_N_pm_per_MV_per_cm": 0.46, "shift_against_N_pm_per_percent_of_strain": 2.26}, "N": {"coordination": 3.9, "bond_A": 1.878, "bader_charge_e": -2.29, "born_charge_11_33_e": [-2.65, -2.87]}}, "largest_shear_stress_that_the_held_shape_leaves_GPa": 0.5, "effective_polar_frequency_11_33_per_cm": [615, 512], "ions'_part_of_the_permittivity_33": {"linear": 8.54, "between fields of ±1 MV/cm": 8.52}, "with_the_ions_clamped": {"e33_C_per_m2": -0.6, "C33_GPa": 432}, "ions'_part_of_e33_C_per_m2": {"linear": 2.91, "between strains of ±0.5%": 2.91}}}}, "changes": {"from": "AlN, stress-free", "the wurtzite phase's static permittivity along c": {"r²SCAN+rVV10": 4.8, "r²SCAN": 4.79, "PBEsol": 5.18, "LDA": 5.25, "HSE06": 4.67, "methods_agree_on_the_sign": "yes"}, "the wurtzite phase's e33, in C/m²": {"r²SCAN+rVV10": 0.8, "r²SCAN": 0.75, "PBEsol": 0.92, "LDA": 1.06, "HSE06": 0.8, "methods_agree_on_the_sign": "yes"}, "the wurtzite phase's d33 with its plane clamped, in pm/V": {"r²SCAN+rVV10": 4.71, "r²SCAN": 4.4, "PBEsol": 5.96, "LDA": 6.47, "HSE06": 4.79, "methods_agree_on_the_sign": "yes"}, "the wurtzite phase's thickness coupling kt², in %": {"r²SCAN+rVV10": 7.1, "r²SCAN": 6.4, "PBEsol": 8.9, "LDA": 10.4, "HSE06": 7.2, "methods_agree_on_the_sign": "yes"}, "the wurtzite phase's C33, in GPa": {"r²SCAN+rVV10": -117, "r²SCAN": -115, "PBEsol": -113, "LDA": -124, "HSE06": -117, "methods_agree_on_the_sign": "yes"}}, "r²SCAN+rVV10_structure_of_the_wurtzite_phase": {"cell_A": [[9.332, 0.0, 0.0], [0.0, 10.776, 0.0], [0.0, 0.0, 9.748]], "fractional_positions": {"Al": "0.9929 0.9979 0.9993; 0.1693 0.2431 0.0026; 0.0066 0.1667 0.2524; 0.9957 0.0001 0.5033; 0.1728 0.2408 0.5046; 0.0048 0.1662 0.7511; 0.1734 0.4114 0.7463; 0.9989 0.6688 0.2487; 0.1693 0.9254 0.2485; 0.0028 0.4968 0.5034; 0.9942 0.6678 0.7485; 0.1755 0.9304 0.7475; 0.3318 0.1649 0.2502; 0.4946 0.4070 0.2482; 0.4965 0.2426 0.5162; 0.3357 0.4982 0.9939; 0.5046 0.7624 0.9883; 0.4950 0.9279 0.2493; 0.5002 0.7605 0.5089; 0.4937 0.9254 0.7561; 0.8318 0.2402 0.9980; 0.6610 0.1613 0.2484; 0.6626 0.9991 0.4996; 0.8323 0.2447 0.5032; 0.6647 0.1623 0.7506; 0.8287 0.4138 0.7491; 0.6623 0.5031 0.9902; 0.8306 0.9218 0.2438; 0.6634 0.4988 0.5090; 0.8302 0.7539 0.5009; 0.6616 0.6673 0.7559; 0.8281 0.9160 0.7608", "Be": "0.1727 0.4056 0.2562; 0.3444 0.0030 0.0044; 0.3491 0.0117 0.5127; 0.3328 0.1629 0.7515; 0.5041 0.4119 0.7543; 0.3432 0.6666 0.7520; 0.6626 0.9926 0.0051; 0.8213 0.7606 0.0014", "Ti": "0.0021 0.4995 0.9947; 0.1671 0.7574 0.9808; 0.1689 0.7561 0.5075; 0.4965 0.2417 0.9753; 0.3311 0.6643 0.2364; 0.3351 0.4968 0.5039; 0.8359 0.4131 0.2467; 0.6675 0.6695 0.2400", "N": "0.0004 0.0021 0.1932; 0.1672 0.2561 0.1960; 0.9999 0.1661 0.4445; 0.1663 0.4129 0.4409; 0.9972 0.9987 0.6958; 0.1719 0.2467 0.6955; 0.0001 0.1659 0.9446; 0.1705 0.4133 0.9404; 0.0072 0.5000 0.1940; 0.1615 0.7542 0.1879; 0.9984 0.6650 0.4438; 0.1627 0.9166 0.4435; 0.9998 0.4984 0.6977; 0.1692 0.7516 0.7042; 0.9901 0.6687 0.9436; 0.1695 0.9243 0.9424; 0.3306 0.0025 0.1849; 0.4992 0.2470 0.1835; 0.3373 0.1619 0.4427; 0.5041 0.4106 0.4420; 0.3361 0.0103 0.6861; 0.4978 0.2534 0.7094; 0.3281 0.1573 0.9397; 0.4994 0.4201 0.9372; 0.3290 0.4934 0.1934; 0.4978 0.7561 0.1890; 0.3386 0.6696 0.4361; 0.4937 0.9207 0.4428; 0.3364 0.5055 0.6943; 0.4933 0.7500 0.7000; 0.3386 0.6667 0.9459; 0.4988 0.9266 0.9480; 0.6645 0.9994 0.1894; 0.8331 0.2454 0.1939; 0.6649 0.1674 0.4434; 0.8329 0.4165 0.4439; 0.6665 0.9981 0.6908; 0.8340 0.2486 0.6951; 0.6715 0.1549 0.9441; 0.8298 0.4120 0.9480; 0.6618 0.4950 0.1898; 0.8358 0.7513 0.1905; 0.6636 0.6661 0.4400; 0.8312 0.9168 0.4391; 0.6625 0.4985 0.6995; 0.8291 0.7492 0.6916; 0.6713 0.6711 0.9516; 0.8269 0.9116 0.9519"}}, "run_times": ["one phase's search with PET-MAD, and its r²SCAN+rVV10 relaxations in our DFT code, 2 runs (96 atoms): 110 to 209 s each on 8 vCPUs (AMD EPYC, Intel Xeon).", "r²SCAN+rVV10 relaxations and responses to fields and strains, for 1 phase, in our DFT code (96 atoms): 712 s on 16 vCPUs (AMD EPYC 9R45).", "the phases relaxed again in r²SCAN, in our DFT code, with steps from PET-MAD (96 atoms): 53 s on 8 vCPUs (AMD EPYC).", "r²SCAN relaxations and responses to fields and strains, for 1 phase, in our DFT code (96 atoms): 365 s on 16 vCPUs (AMD EPYC).", "the phases relaxed again in PBEsol, in our DFT code, with steps from PET-MAD (96 atoms): 33 s on 8 vCPUs (Intel Xeon).", "PBEsol relaxations and responses to fields and strains, for 1 phase, in our DFT code (96 atoms): 1,065 s on 16 vCPUs (Intel Xeon).", "the phases relaxed again in LDA, in our DFT code, with steps from PET-MAD (96 atoms): 35 s on 8 vCPUs (AMD EPYC).", "LDA relaxations and responses to fields and strains, for 1 phase, in our DFT code (96 atoms): 406 s on 16 vCPUs (Intel Xeon).", "HSE06 relaxations and responses to fields and strains, for 1 phase, in our DFT code (96 atoms): 8,283 s on 16 vCPUs (AMD EPYC)."]}